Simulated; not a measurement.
{"formula": "AuAlSe2", "space_group": "Ibam", "property": "point defect", "of": {"defect": "F on Se's site"}, "method": {"name": "r²SCAN+rVV10 supercell at one k-point, searched from several starting structures in PBEsol, corrected for its size, and set against HSE06's band edges", "program": "VASP 6.6.1, with our DFT code for the band edges and the permittivity, and pydefect 0.10.1 for the correction"}, "notes": ["Charges from +1 to −3 were calculated, in a supercell of 48 atoms whose images lie 11.3 Å apart. There, at one mean-value k-point, away from Γ, VASP relaxed 19 defect structures with PBEsol, and then, with r²SCAN+rVV10, the best at each charge that the defect held. A relaxation stops, often at its first step in the second functional, once it is predicted to gain under 4 meV more in the first or 8 meV in the second, and that gain is counted. One that runs out of steps may have up to 50 meV left. The size correction (after Kumagai and Oba) uses a static permittivity of 5.9 to 9.5 by axis.", "F₂ is taken as no richer than at 1000 K and 1 bar, and all else is at 0 K.", "The remaining notes are on the crystal's structure and ground state.", "The gap in r²SCAN+rVV10 is typically 20 to 30% too narrow, by our tests.", "With spin–orbit coupling a gap in r²SCAN+rVV10 is usually too narrow, so it needn't be nearer the real one than the gap without."], "caution": "Some of these results are doubtful; see the notes after them.", "structure": {"cell": {"a": 6.598, "b": 9.407, "c": 6.189}, "sites": [["Au", "4c", 0, 0, 0], ["Al", "4b", 0.5, 0, 0.25], ["Se", "8j", 0.1911, 0.3551, 0]], "relaxed_in": "r²SCAN+rVV10", "starting_structure": "a guess, made by putting other elements into another crystal's structure, and relaxing or resizing it with learned potentials"}, "values": {"host_band_gap_eV": 2.03, "stable_charges": [1, -1], "transition_levels": [{"charges": "+1/-1", "above_valence_band_eV": 0.38, "below_conduction_band_eV": 1.66}], "formation_energy_with_fermi_level_at_valence_band_top_eV": {"+1": 2.18, "-1": 2.93, "-2": 5.03, "-3": 7.1}, "formation_energy_with_fermi_level_in_mid_gap_eV": 1.91, "growth_for_these_energies": {"favours_the_defect": "most", "chemical_potentials_from_elements_at_0_K_eV": {"F": -4.47, "Se": -0.18}, "in_equilibrium_with": ["elemental Au", "solid AuSe from the Materials Project", "solid Al₂Se₃ (structure by analogy)", "solid AlF₃ from the Materials Project"]}}, "ground_state": {"method": "r²SCAN+rVV10", "program": "our DFT code", "energy_above_hull_meV_per_atom": 1, "magnetic_order": "none"}, "notes_on_the_results": {"notes": ["Aligned by the mean electrostatic potential, HSE06's valence-band top lies 0.30 eV below r²SCAN+rVV10's, and its conduction-band bottom 0.13 eV above r²SCAN+rVV10's, whose gap is 1.60 eV with the supercell's settings. These values leave out spin–orbit coupling, which narrows the ground state's gap by 0.13 eV. Unless it is said below, a deep level stays put while those edges move, so its depth changes by that edge's shift.", "The level (+1/−1) takes more than one electron at once (negative U), and there the charge 0 lies 0.31 eV higher by a hydrogen-like estimate.", "At a charge of +1, it has 2 Al at 1.84 Å, where Se had 2 Al at 2.42 Å and 1 Au at 2.45 Å (of which 1 Au is now 3.73 Å away), and lies 0.9 Å off the site, and one Au atom has moved 1.4 Å off its site. At a charge of −1, it has 2 Al at 1.88 Å, where Se had 2 Al at 2.42 Å and 1 Au at 2.45 Å (of which 1 Au is now 2.92 Å away), and lies 1.4 Å off the site, and one Au atom has moved 0.9 Å towards the defect's site.", "At a charge of −3 it or the atoms near it can rearrange, but the best such structure that was found misses being stable by 0.10 eV where it comes nearest: it has 2 Al at 1.91 Å, where Se had 2 Al at 2.42 Å and 1 Au at 2.45 Å (of which 1 Au is now 2.96 Å away), and lies 1.2 Å off the site, and one Au atom has moved 1.2 Å towards the defect's site.", "The size correction reaches 2.1 eV, so the energy at a charge of −3 is less sure. Only the nearest neighbours are listed, so longer bonds may be left out.", "The remaining notes are on the crystal's structure and ground state.", "Only estimates put some other structures of this formula higher, so one may still be lower. They rest partly on a stored DFT result in our DFT code's r²SCAN+D4, shifted by a fit to the scale of our DFT code's r²SCAN+rVV10, and partly on a structure that a learned potential relaxed, and DFT didn't."], "on_the_method": {"known_error": "Twenty donors' levels were 0.15 eV from measured ones on average, but the seven deeper than 0.1 eV were 0.4 off and the worst 1.4; formation energies were 0.5 eV off for Schottky and Frenkel pairs, nearly all in halides, and a like calculation of neutral oxygen vacancies was 0.8 eV off."}}, "run_times": {"this_property": ["Our DFT code, r²SCAN single point, 2 runs (8 atoms): 5 s (48 k-points) and 9 s (192 k-points) on 4 vCPUs (AMD EPYC).", "Our DFT code, r²SCAN single point with band energies, 5 runs (8 atoms, 48 k-points): from 5 s (bands at 7 k-points) to 16 s (bands at 76 k-points) on 4 vCPUs (AMD EPYC), summing to 38 s.", "Our DFT code, HSE06 single point with band energies (8 atoms, 48 k-points, bands at 2 k-points): 20 s on 16 vCPUs (AMD EPYC).", "Our DFT code, r²SCAN single point with band energies (8 atoms, 5×5×5 k-mesh, bands at 4 k-points): 9 s on 4 vCPUs (Intel Xeon).", "Our DFT code, r²SCAN DFPT Γ-point phonons, permittivity and Born charges with their ground state (8 atoms, 72 k-points, further k-points of its own for the field's response): 40 s on 16 vCPUs (Intel Xeon).", "pydefect, finite-size charge corrections, 23 runs: 2 to 4 s each on 4 vCPUs, summing to 76 s.", "Its runs, timed or not, include those on the perfect crystal, and any on an element, but not those behind its hull of competing phases."]}}